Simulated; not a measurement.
{"material": "amorphous Fe₆₃Si₁₈B₁₂Nb₇", "nominal_atomic_percent": {"B": 12.0, "Fe": 63.0, "Nb": 7.0, "Si": 18.0}, "how_its_cells_were_made": "The learned potential PET-OMat-S 1.0 cooled 4 melts of about 100 atoms (starting temperature 2500 to 2800 K) at 67 to 76 K/ps, with its pressure corrected to DFT's, to 45% of their starting temperature, and then to 300 K in a few ps. VASP, in r²SCAN at one k-point, with collinear spin from a ferromagnetic start, then relaxed each glass's atoms and volume at 0 K. So fast a quench leaves more disorder than a real glass has, and the composition may really crystallise or unmix.", "cell": "Number 4 of 4. One cell's values scatter about the glass's.", "atoms_in_the_cell": {"B": 13, "Fe": 64, "Nb": 7, "Si": 18}, "structure": {"method": "A learned potential's quench, relaxed in r²SCAN by VASP.", "cubic_cell_side_angstrom": 10.526, "positions_angstrom": {"B": [[4.51, 9.25, 5.7], [2.41, 3.7, 3.84], [2.93, 5.49, 1.42], [7.49, 6.4, 6.15], [8.43, 6.84, 2.92], [2.04, 0.8, 6.57], [0.91, 9.12, 4.83], [8.72, 7.43, 9.63], [9.61, 4.38, 4.91], [8.76, 4.12, 10.32], [1.49, 5.45, 0.29], [8.41, 0.36, 6.31], [9.86, 7.37, 2.11]], "Fe": [[9.52, 2.66, 1.51], [9.86, 5.93, 0.45], [4.07, 1.65, 0.32], [2.07, 2.61, 5.64], [1.03, 8.9, 2.76], [8.22, 0.18, 1.49], [7.22, 2.0, 7.29], [1.66, 0.43, 4.24], [0.09, 7.63, 8.87], [8.64, 9.62, 9.76], [1.02, 5.19, 4.45], [0.25, 4.16, 6.7], [7.52, 7.72, 4.61], [3.96, 9.86, 3.8], [3.01, 4.84, 5.74], [7.94, 4.34, 6.57], [7.61, 4.35, 1.51], [9.74, 5.11, 2.83], [5.64, 5.55, 5.31], [6.35, 5.93, 7.75], [2.49, 9.45, 6.21], [10.28, 0.96, 10.41], [9.62, 6.18, 6.28], [3.41, 5.61, 8.0], [0.1, 0.3, 6.17], [8.82, 1.0, 4.06], [6.68, 2.77, 5.11], [1.35, 4.31, 2.08], [10.21, 7.3, 4.24], [6.37, 6.67, 2.65], [2.02, 10.36, 1.07], [6.97, 10.26, 7.98], [2.39, 7.98, 8.23], [4.93, 5.46, 1.21], [1.11, 10.07, 8.75], [7.96, 7.9, 1.04], [10.21, 8.97, 0.77], [7.24, 5.96, 10.31], [6.76, 8.16, 9.2], [1.08, 5.38, 8.75], [3.19, 6.59, 10.23], [3.84, 7.22, 6.22], [6.06, 7.99, 6.58], [1.64, 2.09, 1.77], [6.21, 10.07, 0.13], [2.25, 7.5, 4.46], [6.26, 9.18, 2.53], [4.54, 9.69, 7.71], [9.27, 3.12, 8.46], [3.22, 1.33, 8.15], [9.09, 5.55, 8.62], [0.4, 8.42, 6.63], [3.03, 3.92, 10.27], [3.75, 3.52, 2.08], [1.26, 6.67, 2.06], [3.88, 9.28, 9.98], [0.34, 3.66, 10.3], [4.37, 3.34, 4.51], [0.23, 2.7, 3.89], [3.64, 5.63, 3.48], [0.73, 1.89, 7.87], [7.85, 5.34, 4.28], [7.01, 3.92, 9.02], [8.81, 9.02, 2.93]], "Nb": [[6.05, 1.6, 2.64], [5.05, 3.55, 7.18], [8.47, 8.32, 7.27], [7.6, 1.82, 10.19], [3.55, 7.89, 2.03], [4.36, 1.09, 5.73], [6.65, 10.13, 5.07]], "Si": [[1.9, 1.7, 9.98], [1.73, 8.31, 0.01], [9.25, 9.38, 5.07], [4.37, 10.34, 1.6], [5.56, 7.62, 0.52], [5.66, 3.33, 0.59], [1.48, 6.4, 6.6], [9.23, 0.71, 8.19], [5.39, 1.25, 8.77], [2.4, 3.54, 7.86], [5.06, 5.12, 9.51], [5.89, 4.34, 3.15], [5.06, 7.79, 4.26], [10.47, 0.49, 2.33], [8.31, 3.19, 3.45], [9.33, 2.36, 6.03], [4.69, 7.49, 8.51], [3.42, 1.56, 3.25]]}}, "density": {"method": "The volume that VASP's r²SCAN gave after the learned potential's quench.", "known_error": "Against 31 measured amorphous metals it was 3% high on average, and its root-mean-square error in a change was 9%.", "g_per_cm3": 6.93}}